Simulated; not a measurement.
{"material": "amorphous SiO₂/largely crystalline HfO₂ with an oxide layer of 75% Ba and 25% Ti", "family": "dipole layers between amorphous silica and largely crystalline hafnia", "design": {"dopant": "Ba", "codopant": "Ti", "share": 25}, "added_cations_1e14_per_cm2": {"Ba": 5.44, "Ti": 1.81}, "method": "Learned potentials made this structure. NEP89 quenched the two films, and PET-MAD relaxed them, and then, with every mass set to 25 u, melted the middle of the stack at 5000 K, held it at 3200 K for 4.5 ps, cooled it to 1400 K in 9 ps and then to 100 K, and relaxed it. r²SCAN at 500 eV (PAW, Γ point, dipole correction) then relaxed it for up to 12 steps, towards 0.12 eV/Å. Atoms tagged 0 stayed where the potentials put them, and those tagged 2 moved as one body. The undoped stacks' and crystalline oxides' values were calculated beforehand in the DFT code, with the same PAW files. A threshold shift is the vacuum step of a blank, which is the same stack with a layer of HfO₂, less this stack's.", "check_against_measurements": "This method missed its check: for six elements, differences between mean shifts were 0.32 V off, where 0.25 was allowed and predicting no change gives 0.44. That supports a large change's direction, and not its size. The other quantities are unchecked. No measured shift was compared for Ba. Measured with Ti alone, in other stacks: about +0.25 V for 1 nm of its oxide (Maeng et al., Applied Physics Letters 96, 082905, 2010).", "limits": "There is no silicon channel, gate metal or fixed charge, and the layer was put at the interface by hand. The potentials have no explicit long-range electrostatics. PET-MAD's energies favour large dipoles more than r²SCAN's do, so it probably exaggerates differences between layers. The slab's free faces can set its gap. The melt's height is fixed by an assumed volume for each oxide, which the added thickness mostly repeats.", "note": "This is one small glass. Its step scatters from glass to glass by 0.6 to 1.2 V, depending on the layer, so only the mean of many is a prediction. A state's shares are as the DFT code divides it among the atoms, and another division would give other shares.", "zero_of_the_shifts": "The blank only adds HfO₂ to HfO₂, which should shift nothing, yet its vacuum step lies 0.26 ± 0.05 V from that of the stack with no layer, for an unknown cause. So the zero of these shifts is unsure by about that much, and those from the blank were mostly more negative than the measured ones.", "threshold_shift_of_all_cells_V": {"mean": -1.033, "standard_error": 0.081, "cells": 127, "mean_from_the_stack_with_no_layer": -0.768}, "r2SCAN": {"vacuum_step_hafnia_less_silica_eV": -1.31, "slab_gap_eV": 3.224, "highest_filled_state_shares": {"O": 0.93, "Si": 0.0, "Hf": 0.03, "Ba": 0.03, "Ti": 0.0}, "lowest_empty_state_shares": {"O": 0.22, "Si": 0.02, "Hf": 0.0, "Ba": 0.0, "Ti": 0.76}, "threshold_shift_V": 0.36, "largest_force_left_eV_per_angstrom": 0.081, "dopants": {"Ba": {"effective_coordination_number": 6.21, "oxygen_bond_angstrom": 2.741, "share_of_its_oxygens_on_Si": 0.3, "share_of_its_oxygens_on_Hf": 0.7}, "Ti": {"effective_coordination_number": 3.9, "oxygen_bond_angstrom": 1.846, "share_of_its_oxygens_on_Si": 0.62, "share_of_its_oxygens_on_Hf": 0.25}}, "Si_O_Si_bridges": 44, "oxygens_on_one_Si": 9, "O_O_bonds": 0}, "structure_from_the_learned_potentials": {"cell_angstrom": [10.5, 10.5, 29.0], "elements": "O O O O Si O O Si O O O Si O O Si O O Si O O O O O O O O O O Si O Si O Si O O Si O Si O O O O Si O Si O O Si O O Si Si Si O O Si O O O O O Si Si O Si Si O Si Si Si O O O O O O O O O O Hf Hf Hf Hf Hf O Hf O O Hf Hf O O O O O O O O Hf O O O Hf Hf O Hf O O Hf Hf O Hf O O Hf O O O O O O Hf O O Hf Hf Hf O O Hf Hf Hf O Hf O O O O O O O O O Ba O O Ba Ba Ba O Ba O O Ba Ti O O O O Ti O", "tags": "010000101011000010001100101101100111011101101010101010001111111000110110212121212221211122121222221122121221111222212111122112112111222211111221111111111111111111", "positions_angstrom": [[1.927, 1.31, 7.432], [5.492, 10.172, 13.94], [3.949, 4.829, 5.661], [0.362, 1.265, 5.311], [1.901, 1.433, 5.799], [4.692, 8.739, 5.177], [5.934, 7.002, 11.557], [2.369, 4.428, 5.791], [7.853, 0.619, 13.449], [0.579, 6.617, 7.235], [0.606, 6.274, 11.552], [2.137, 5.675, 11.864], [9.398, 4.539, 7.012], [5.057, 4.369, 7.862], [8.849, 8.543, 5.857], [2.846, 0.21, 5.285], [9.392, 10.244, 11.559], [0.757, 1.27, 8.549], [10.086, 7.746, 5.136], [2.122, 8.178, 5.656], [6.741, 6.892, 15.346], [8.448, 6.088, 11.537], [7.41, 8.107, 5.224], [7.438, 3.297, 8.237], [5.361, 2.674, 9.847], [5.612, 6.641, 6.471], [4.117, 8.704, 12.178], [1.293, 9.316, 11.68], [5.364, 5.053, 6.431], [9.964, 3.931, 11.33], [5.038, 1.167, 10.345], [6.166, 9.104, 7.295], [8.04, 3.655, 6.76], [2.14, 4.107, 11.362], [0.484, 5.017, 9.356], [8.807, 7.671, 8.938], [9.86, 1.13, 7.744], [8.97, 9.949, 13.131], [3.52, 0.974, 10.93], [0.877, 2.521, 9.529], [2.357, 2.89, 5.238], [7.335, 7.778, 9.626], [7.131, 6.423, 10.568], [6.804, 4.389, 5.95], [0.891, 3.132, 11.016], [1.598, 4.3, 7.247], [3.298, 6.471, 11.012], [5.981, 8.136, 5.987], [6.028, 0.858, 11.593], [1.528, 5.65, 5.036], [4.144, 9.286, 13.699], [9.491, 1.085, 6.157], [6.092, 3.834, 8.992], [8.904, 10.156, 5.705], [3.611, 9.394, 7.483], [0.962, 7.053, 5.718], [2.48, 5.762, 13.421], [9.957, 8.365, 9.821], [8.98, 6.077, 9.242], [0.822, 0.015, 9.56], [6.489, 5.088, 9.927], [6.258, 0.91, 13.188], [4.473, 7.573, 11.056], [8.875, 8.168, 7.431], [4.966, 9.235, 8.374], [0.256, 5.11, 7.75], [4.631, 8.157, 9.547], [9.938, 5.504, 10.608], [3.306, 9.262, 5.883], [0.06, 9.589, 10.643], [5.283, 0.138, 9.141], [8.444, 2.309, 5.937], [2.522, 6.666, 23.902], [2.582, 2.562, 19.455], [2.518, 1.417, 23.905], [8.432, 8.45, 13.311], [6.02, 9.107, 23.96], [0.234, 2.909, 18.601], [4.267, 1.457, 21.95], [5.954, 0.194, 20.277], [9.52, 5.295, 22.43], [4.27, 2.71, 23.534], [0.771, 7.959, 23.532], [8.932, 3.066, 17.476], [7.769, 7.96, 23.532], [4.034, 3.464, 17.356], [2.209, 9.31, 18.04], [9.789, 5.583, 20.376], [7.769, 1.459, 21.95], [0.77, 2.709, 23.533], [0.72, 1.358, 19.78], [2.521, 9.107, 23.964], [0.738, 0.409, 17.959], [0.772, 4.181, 22.144], [0.766, 1.458, 21.948], [2.52, 3.858, 23.962], [9.519, 6.664, 23.902], [7.767, 6.709, 21.947], [9.594, 7.684, 16.392], [2.075, 3.129, 17.477], [6.018, 6.666, 23.902], [9.52, 3.855, 23.955], [2.057, 2.066, 15.785], [2.522, 0.045, 22.435], [0.73, 0.633, 15.728], [6.02, 1.417, 23.905], [6.02, 5.296, 22.431], [8.049, 3.506, 19.382], [5.058, 5.927, 17.679], [7.998, 5.489, 19.596], [4.466, 4.612, 19.005], [7.77, 9.432, 22.144], [6.02, 0.046, 22.434], [9.521, 9.104, 23.956], [6.021, 3.857, 23.959], [7.344, 1.713, 19.873], [4.268, 6.707, 21.945], [9.385, 0.609, 20.231], [9.458, 5.167, 17.942], [1.643, 5.028, 17.411], [7.562, 6.932, 18.319], [4.27, 4.18, 22.145], [4.27, 7.958, 23.532], [3.746, 0.322, 18.074], [3.718, 8.1, 17.874], [7.77, 2.71, 23.533], [4.078, 1.229, 19.766], [8.404, 6.188, 16.476], [4.27, 9.43, 22.146], [2.36, 0.042, 20.273], [0.928, 5.908, 19.078], [5.223, 7.711, 16.554], [9.522, 0.045, 22.432], [0.774, 9.432, 22.146], [2.52, 5.295, 22.432], [7.77, 4.182, 22.143], [6.011, 5.363, 20.247], [7.785, 1.362, 17.977], [6.229, 9.191, 17.195], [0.999, 7.835, 18.811], [7.786, 4.082, 16.252], [9.52, 1.413, 23.905], [0.769, 6.706, 21.948], [4.116, 8.198, 14.876], [0.709, 7.568, 14.39], [5.899, 2.26, 13.952], [10.247, 10.288, 14.117], [8.803, 9.286, 18.1], [5.576, 1.129, 16.461], [5.312, 8.014, 19.854], [6.677, 5.15, 13.351], [8.521, 3.327, 13.757], [2.738, 5.37, 19.952], [1.657, 9.383, 16.156], [4.557, 4.605, 14.596], [2.202, 0.395, 12.026], [5.488, 2.696, 19.508], [2.9, 10.386, 13.662], [1.065, 1.836, 12.051], [9.039, 5.865, 14.441], [7.62, 6.597, 13.607], [9.746, 1.964, 16.005]]}, "structure_after_r2SCAN": {"cell_angstrom": [10.5, 10.5, 29.0], "elements": "O O O O Si O O Si O O O Si O O Si O O Si O O O O O O O O O O Si O Si O Si O O Si O Si O O O O Si O Si O O Si O O Si Si Si O O Si O O O O O Si Si O Si Si O Si Si Si O O O O O O O O O O Hf Hf Hf Hf Hf O Hf O O Hf Hf O O O O O O O O Hf O O O Hf Hf O Hf O O Hf Hf O Hf O O Hf O O O O O O Hf O O Hf Hf Hf O O Hf Hf Hf O Hf O O O O O O O O O Ba O O Ba Ba Ba O Ba O O Ba Ti O O O O Ti O", "tags": "010000101011000010001100101101100111011101101010101010001111111000110110212121212221211122121222221122121221111222212111122112112111222211111221111111111111111111", "positions_angstrom": [[1.927, 1.31, 7.432], [5.495, 10.169, 13.871], [3.949, 4.829, 5.661], [0.362, 1.265, 5.311], [1.901, 1.433, 5.799], [4.692, 8.739, 5.177], [5.936, 7.036, 11.528], [2.369, 4.428, 5.791], [7.849, 0.639, 13.36], [0.579, 6.617, 7.235], [0.612, 6.286, 11.542], [2.143, 5.68, 11.843], [9.398, 4.539, 7.012], [5.057, 4.369, 7.862], [8.849, 8.543, 5.857], [2.846, 0.21, 5.285], [9.376, 10.256, 11.455], [0.757, 1.27, 8.549], [10.086, 7.746, 5.136], [2.122, 8.178, 5.656], [6.654, 6.947, 15.166], [8.469, 6.122, 11.48], [7.41, 8.107, 5.224], [7.438, 3.297, 8.237], [5.379, 2.689, 9.848], [5.612, 6.641, 6.471], [4.098, 8.756, 12.077], [1.284, 9.314, 11.674], [5.364, 5.053, 6.431], [9.95, 3.955, 11.28], [5.018, 1.182, 10.305], [6.166, 9.104, 7.295], [8.04, 3.655, 6.76], [2.128, 4.114, 11.342], [0.519, 5.049, 9.348], [8.831, 7.661, 8.927], [9.86, 1.13, 7.744], [8.958, 9.972, 13.029], [3.487, 1.036, 10.856], [0.851, 2.537, 9.505], [2.357, 2.89, 5.238], [7.362, 7.783, 9.611], [7.126, 6.438, 10.546], [6.804, 4.389, 5.95], [0.877, 3.151, 10.989], [1.598, 4.3, 7.247], [3.31, 6.464, 10.987], [5.981, 8.136, 5.987], [6.01, 0.813, 11.526], [1.528, 5.65, 5.036], [4.118, 9.344, 13.593], [9.491, 1.085, 6.157], [6.097, 3.842, 8.986], [8.904, 10.156, 5.705], [3.611, 9.394, 7.483], [0.962, 7.053, 5.718], [2.483, 5.775, 13.395], [10.009, 8.335, 9.784], [9.007, 6.067, 9.196], [0.863, 0.018, 9.557], [6.496, 5.1, 9.915], [6.256, 0.908, 13.11], [4.468, 7.578, 11.017], [8.875, 8.168, 7.431], [4.966, 9.235, 8.374], [0.256, 5.11, 7.75], [4.646, 8.125, 9.504], [9.952, 5.529, 10.58], [3.306, 9.262, 5.883], [0.077, 9.573, 10.61], [5.266, 0.148, 9.11], [8.444, 2.309, 5.937], [2.393, 6.881, 23.688], [2.494, 2.725, 19.195], [2.389, 1.632, 23.691], [8.413, 8.478, 13.199], [5.891, 9.321, 23.747], [0.153, 3.07, 18.379], [4.138, 1.671, 21.737], [5.843, 0.365, 20.071], [9.392, 5.51, 22.217], [4.141, 2.924, 23.321], [0.642, 8.173, 23.319], [8.828, 3.177, 17.276], [7.64, 8.174, 23.318], [3.917, 3.638, 17.129], [2.136, 9.425, 17.884], [9.657, 5.763, 20.167], [7.64, 1.674, 21.736], [0.641, 2.923, 23.32], [0.624, 1.532, 19.56], [2.392, 9.322, 23.75], [0.626, 0.52, 17.774], [0.643, 4.395, 21.931], [0.637, 1.672, 21.735], [2.392, 4.072, 23.748], [9.39, 6.878, 23.689], [7.638, 6.923, 21.734], [9.505, 7.786, 16.258], [1.967, 3.323, 17.224], [5.889, 6.88, 23.689], [9.391, 4.069, 23.742], [1.989, 2.173, 15.593], [2.394, 0.26, 22.222], [0.671, 0.738, 15.591], [5.891, 1.631, 23.691], [5.891, 5.51, 22.218], [7.956, 3.621, 19.19], [4.992, 6.03, 17.503], [7.868, 5.599, 19.405], [4.348, 4.736, 18.816], [7.641, 9.646, 21.931], [5.891, 0.26, 22.221], [9.392, 9.318, 23.742], [5.892, 4.072, 23.746], [7.26, 1.839, 19.658], [4.139, 6.921, 21.732], [9.274, 0.784, 20.028], [9.357, 5.265, 17.757], [1.491, 5.213, 17.134], [7.458, 7.049, 18.137], [4.141, 4.394, 21.932], [4.141, 8.172, 23.319], [3.673, 0.421, 17.906], [3.639, 8.21, 17.706], [7.642, 2.924, 23.32], [3.973, 1.39, 19.564], [8.316, 6.295, 16.318], [4.141, 9.644, 21.932], [2.243, 0.23, 20.074], [0.788, 6.042, 18.84], [5.143, 7.793, 16.389], [9.393, 0.26, 22.219], [0.645, 9.646, 21.932], [2.392, 5.509, 22.219], [7.641, 4.396, 21.93], [5.885, 5.515, 20.056], [7.716, 1.463, 17.77], [6.144, 9.282, 17.015], [0.892, 7.967, 18.623], [7.646, 4.177, 16.091], [9.392, 1.628, 23.692], [0.64, 6.921, 21.734], [4.007, 8.23, 14.735], [0.721, 7.597, 14.337], [5.892, 2.272, 13.843], [10.225, 10.319, 14.009], [8.73, 9.393, 17.952], [5.494, 1.231, 16.316], [5.255, 8.19, 19.662], [6.701, 5.153, 13.186], [8.512, 3.363, 13.613], [2.593, 5.511, 19.721], [1.634, 9.501, 16.003], [4.628, 4.641, 14.506], [2.175, 0.432, 11.948], [5.384, 2.84, 19.255], [2.917, 10.483, 13.563], [1.023, 1.859, 12.024], [9.01, 5.918, 14.338], [7.603, 6.63, 13.476], [9.695, 2.104, 15.816]]}, "run_times": ["melt and quench of 2 cells with the learned potential PET-MAD, 64 runs (162 atoms): 2,388 to 5,431 s each on 4 vCPUs (AMD EPYC, Intel Xeon).", "r²SCAN relaxation, 127 runs (162 atoms): 102 to 823 s each on 16 vCPUs (AMD EPYC, Intel Xeon).", "HSE06 single point, 4 runs (162 atoms): 502 to 1,070 s each on 16 vCPUs (AMD EPYC, Intel Xeon)."]}